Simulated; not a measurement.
{"step": "Rh(CH2CHCH2)* → Rh(CH2CHCH)* + H*", "face": "Rh(100)", "about": "Part of a network of reactions for the thermal atomic layer deposition of Rh on itself. The slab was cut from the crystal at rev-vdW-DF2's lattice (a = 3.811 Å), and is 7.6 Å thick, with its lowest 60% of atoms held. In rev-vdW-DF2 its surface energy is 14% above that of the lowest face that was tried, (111). In rev-vdW-DF2's tests of this slab with Cl, CO and an adatom, a finer k-mesh than the energies' moved an energy of adsorption by up to 0.01 eV (0.6%), a wider cell (where the site was the same) by 0.007 eV (0.4%), and more held layers by 0.02 eV (1.1%), where the percentages are of those energies' mean size.", "method": "Plane-wave PAW DFT in our DFT code. rev-vdW-DF2 made the structures and vibrations, from starts that learned potentials proposed, and r²SCAN+rVV10, optB88-vdW and RPBE are single points on those structures. optB88-vdW is close kin to rev-vdW-DF2, so their agreement shows little, and RPBE has no dispersion, so it binds large fragments too weakly. A star marks what is adsorbed. Each fragment is alone in its cell on a clean face, where a film that grows is crowded and rough. Energies are electronic, with no zero-point energy unless they say so. The slab is Rh80, with its lowest 48 atoms held, in a cell of 1.16 nm² by 25 Å, with a dipole correction. Its k-mesh is 2×2 shifted for structures and 3×3 for energies, which are extrapolated from a Gaussian smearing of 0.2 eV. Each energy had a search for lower electronic states. rev-vdW-DF2's also tested for a magnet, and the other methods have spin only where it found one. Wavenumbers are with the slab held still, so by the reduced mass the stretch of a bond to one of its atoms is too low, by up to about half where that atom is much the lighter. Reactants and products are each at their lowest found, and apart, from runs that aren't among those timed here. Atoms count as bonded within 1.22 times the sum of their covalent radii plus 0.1 Å, and hollows of different stacking aren't told apart.", "search": "The learned potential PET-MAD began 18 scans and 40 guesses with the bonds half made, and refined the lowest, which it also tried at 24 other places. Another learned potential climbed from 32 copies of the lowest tops. DFT tried 3 of the lowest paths, and a lower one may exist. Moves between sites and conformers are taken to be faster than the step. One calculator jumped between all these structures, which is the likely cause of any warning on its trajectory's energy.", "known_errors": ["Against 15 barriers of small molecules on Ru, Rh, Ir and NiAl, derived from measurements (three are those of functionals that match molecular beams, one of them RPBE), the mean absolute error was 0.41 eV (46% of the mean size) in rev-vdW-DF2, 0.50 (55%) in r²SCAN+rVV10, 0.35 (39%) in optB88-vdW and 0.16 (18%) in RPBE. On average rev-vdW-DF2 put the 7 from the gas 0.56 eV (77%) too low, the 5 splittings on the surface 0.29 eV (31%) too low and the 3 recombinations 0.28 eV (22%) too high. In rev-vdW-DF2, 29 differences between them of over 0.2 eV (0.87 on average) were 58% off, and 86% had the right sign. So rev-vdW-DF2 missed our pass mark (0.2 eV and 25%, with differences under 50% off and 85% right in sign). RPBE met it. Trends between faces are barely tested. No measured case had a halogen, a precursor or a large ligand, or was on Mo or a silicide.", "In all 26 whole reactions that were checked against tabulated enthalpies (of metal halides, carbonyls and RuO₄), all four methods put the way from the gaseous precursor to the film too far uphill, by a mean 1.6 to 1.9 eV a molecule (47% to 57% of the mean size). Their spread doesn't show this error, and how it's shared among the steps is unknown.", "A random 162 steps were searched again on PET-MAD alone, about three times as hard and from another seed. In rev-vdW-DF2 its top was over 0.1 eV lower (about 14% of a typical barrier) in 24, and that much higher in 11. Only 10 of the lower ones were converged saddles that lead to the products, and those were at most 0.5 eV lower.", "As a test of the program alone, VASP made r²SCAN+rVV10 single points on the same structures for 1099 steps of smaller fragments without spin. Its barriers differed from our DFT code's by a mean 0.004 eV (0.6% of their mean size), and by at most 0.03."], "outcome": "The top is a saddle that was converged on DFT's forces, with a negative curvature along its mode. DFT relaxations from its two sides gave the structures before and after it. Those could stop at 0.05 eV/Å, so either may be a shelf and no true minimum.", "top_above_the_reactants_eV": {"rev-vdW-DF2": 0.35, "r²SCAN+rVV10": 0.33, "optB88-vdW": 0.42, "RPBE": 0.38, "range": "0.09 eV, 24% of their mean size (0.09 eV without RPBE)"}, "reaction_energy_eV": {"rev-vdW-DF2": -0.11, "r²SCAN+rVV10": -0.18, "optB88-vdW": -0.05, "RPBE": -0.07, "range": "0.13 eV, 127% of their mean size (0.13 eV without RPBE)", "signs": "agree"}, "rates": {"about": "By transition-state theory, at kT/h over the highest in free energy of the top and the two sides, with no tunnelling, diffusion or count of equivalent paths. Where two fragments meet, a constant is per site, and is to be multiplied by both coverages. The adsorbate's atoms vibrate harmonically on a rigid slab, with imaginary modes and those under 50 cm⁻¹ raised to that, which understates the entropy of what is loosely bound.", "°C": [200, 300, 400], "forward": {"rev-vdW-DF2_zero_point_change_to_the_top_eV": -0.11, "rev-vdW-DF2_prefactor_over_the_top_at_300_°C_per_s": "4.3e+12", "log10_rate_constant_per_s": {"rev-vdW-DF2": [10.1, 10.6, 10.9], "r²SCAN+rVV10": [10.3, 10.8, 11.1], "optB88-vdW": [9.3, 9.9, 10.4], "RPBE": [9.8, 10.3, 10.7], "range": [1.0, 0.9, 0.7], "range_without_RPBE": [1.0, 0.9, 0.7]}}, "backward": {"rev-vdW-DF2_zero_point_change_to_the_top_eV": 0.01, "rev-vdW-DF2_prefactor_over_the_top_at_300_°C_per_s": "7.0e+12", "log10_rate_constant_per_s": {"rev-vdW-DF2": [7.8, 8.7, 9.4], "r²SCAN+rVV10": [7.3, 8.3, 9.0], "optB88-vdW": [7.7, 8.6, 9.3], "RPBE": [8.0, 8.9, 9.5], "range": [0.7, 0.6, 0.5], "range_without_RPBE": [0.5, 0.4, 0.4]}}}, "in_rev-vdW-DF2": {"apart": {"Rh(CH2CHCH2)*": "Rh to 4 Rh; C to 1 Rh (×2)", "Rh(CH2CHCH)*": "Rh to 4 Rh; C to 2 Rh", "H*": "H to 2 Rh"}, "along_the_path": {"before": {"eV_against_the_top_on_the_structures_mesh": -0.34, "parting_C7–H8_Å": 1.14, "bonded": "Rh to 4 Rh; C to 2 Rh; H to 1 Rh"}, "top": {"eV_against_the_top_on_the_structures_mesh": 0.0, "parting_C7–H8_Å": 1.62, "bonded": "Rh to 4 Rh; C to 2 Rh; H to 1 Rh"}, "after": {"eV_against_the_top_on_the_structures_mesh": -0.51, "parting_C7–H8_Å": 2.8, "bonded": "Rh to 4 Rh; C to 2 Rh; H to 2 Rh"}}, "at_the_top": {"bonds_to_the_slab_Å": {"Rh1–Rh(s)": [2.56, 2.56, 2.57, 2.6], "C7–Rh(s)": [2.07, 2.1], "H8–Rh(s)": [1.61]}, "own_bonds_Å": {"Rh1–C2": 2.12, "C2–H3": 1.09, "C2–H4": 1.1, "Rh1–C5": 2.22, "C2–C5": 1.42, "C5–H6": 1.1, "C5–C7": 1.47, "C7–H9": 1.1}, "bader_charge_e": -0.09, "bader_charges_e": {"Rh1": 0.11, "C2": -0.12, "H3": 0.04, "H4": 0.05, "C5": -0.06, "H6": 0.05, "C7": -0.2, "H8": -0.0, "H9": 0.05}, "work_function_eV": {"clean": 5.37, "with_it": 4.72}, "d_band_centre_of_the_bonded_atoms_when_clean_eV": -1.69, "largest_move_of_a_slab_atom_Å": 0.2, "wavenumbers_cm-1": "776i 74 114 138 163 199 261 351 361 396 487 589 674 863 874 901 920 1074 1152 1191 1344 1437 1879 2941 2997 2998 3084", "structure_Å": "Rh1 0.00 0.00 1.73; C2 -0.52 -1.04 3.51; H3 0.25 -0.89 4.27; H4 -1.53 -0.72 3.79; C5 -0.34 -2.05 2.53; H6 0.62 -2.56 2.48; C7 -1.45 -2.61 1.73; H8 -1.20 -4.21 1.79; H9 -2.42 -2.55 2.24; Rh(s) -1.44 -1.34 0.09; Rh(s) -1.36 1.38 0.04; Rh(s) 1.40 -1.29 0.02; Rh(s) 1.37 1.42 0.05; Rh(s) -1.34 -4.03 0.20"}}, "run_times": ["a search for a fragment's poses with the learned potential PET-MAD (89 atoms): 625 s on 16 vCPUs (Intel Xeon).", "a search for a step's saddles with the learned potential PET-MAD (89 atoms): 1,643 s on 16 vCPUs (AMD EPYC).", "rev-vdW-DF2 search for a saddle and its ends in our DFT code, with the learned potential PET-MAD choosing the steps (89 atoms): 1,947 s on 16 vCPUs (Intel Xeon).", "rev-vdW-DF2 relaxation of a slab in our DFT code (80 atoms): 67 s on 16 vCPUs (Intel Xeon).", "rev-vdW-DF2 single point on a slab in our DFT code, with a search for lower electronic states, 3 runs (80 to 89 atoms): 36 to 509 s each on 16 vCPUs (AMD EPYC).", "r²SCAN+rVV10 single point on a slab in our DFT code, with a search for lower electronic states, 2 runs (80 to 89 atoms): 157 to 309 s each on 16 vCPUs (AMD EPYC, Intel Xeon).", "optB88-vdW single point on a slab in our DFT code, with a search for lower electronic states, 2 runs (80 to 89 atoms): 129 to 140 s each on 16 vCPUs (Intel Xeon).", "RPBE single point on a slab in our DFT code, with a search for lower electronic states, 2 runs (80 to 89 atoms): 81 to 153 s each on 16 vCPUs (Intel Xeon).", "searches for saddles and their ends with a learned potential, and not DFT (89 atoms): 26 s on one shared H100.", "rev-vdW-DF2 force constants of an adsorbate by finite differences in our DFT code, 2 runs (89 atoms): 457 to 1,136 s each on 16 vCPUs (AMD EPYC)."]}